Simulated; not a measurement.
{"formula": "LiIn2AsO6", "space_group": "R3", "property": "relaxed structure and formation energy", "method": {"name": "r²SCAN", "program": "dft", "known_error": "On oxides and halides in our tests, it missed measured formation enthalpies by 0.07 eV per atom and volumes by 1% on average. Its competing phases and elements may have used any of our builds. Put on one zero, their energies agreed within 0.13 meV per atom in nine of ten, but about one magnetic run in fifty ended in another state."}, "notes": ["A learned potential took the relaxation's first steps, and DFT finished it. No distortion of lower symmetry was looked for, except any that an order of spins or orbitals brings, so the crystal may be unstable against one.", "The hull is built from a list of measured and predicted phases of these elements, in the same method. Most of those were relaxed by a learned potential and then loosely by DFT, which in a few left the potential's cell as it was.", "A label such as In1 counts that element's sites, in the structure's order.", "The formation energy is relative to bcc Li, tetragonal In, black As (not its usual form) and O₂ molecules.", "Our list of phases has no other structure of this formula, so none was compared.", "The gap in r²SCAN is typically 20 to 30% too narrow, by our tests."], "structure": {"cell": {"a": 5.23, "c": 14.025}, "sites": [["Li", "3a", 0, 0, 0], ["In", "3a", 0, 0, 0.2322], ["In", "3a", 0, 0, 0.7416], ["As", "3a", 0, 0, 0.5348], ["O", "9b", 0.0182, 0.7307, 0.6194], ["O", "9b", 0.0553, 0.3554, 0.1326]], "relaxed_in": "r²SCAN", "before_relaxation": {"source": "a calculated one from the Alexandria database", "space_group": "R3", "cell": {"a": 5.309, "c": 14.306}, "sites": [["Li", "3a", 0, 0, 0], ["In", "3a", 0, 0, 0.2335], ["In", "3a", 0, 0, 0.7436], ["As", "3a", 0, 0, 0.5381], ["O", "9b", 0.0147, 0.7289, 0.6224], ["O", "9b", 0.0534, 0.3552, 0.1357]]}}, "values": {"formation_energy_eV_per_atom": -1.755, "energy_above_hull_meV_per_atom": 58, "cohesive_energy_eV_per_atom": 4.38, "band_gap_eV": 2.69, "gap_is_direct": false, "least_direct_gap_eV": 2.73, "density_g_per_cm3": 6.11, "volume_Å3_per_atom": 11.07, "magnetic_order": "none", "dimensions_of_bonding": 3, "is_polar": true, "nearest_neighbours_Å": {"As–O": 1.83, "Li–O": 1.95, "In–O": 2.11}, "neighbours": {"Li": "6 O (3 at 1.95 and 3 at 2.54 Å) [LiO₆ octahedron, uneven bonds, angles 72 to 109°]", "In1": "6 O (3 at 2.11 and 3 at 2.23 Å) [InO₆ octahedron, angles 74 to 108°]", "In2": "6 O (3 at 2.14 and 3 at 2.25 Å) [InO₆ octahedron, angles 68 to 107°]", "As": "6 O (3 at 1.83 and 3 at 1.88 Å) [AsO₆ octahedron, angles 84 to 95°]", "O1": "1 As at 1.88 Å, 1 Li at 1.95 Å and 2 In at 2.11 and 2.25 Å", "O2": "1 As at 1.83 Å, 2 In at 2.14 and 2.23 Å and 1 Li at 2.54 Å"}, "shortest_distances_of_other_pairs_Å": {"Li–In": 3.2, "In–In": 3.74}, "lowest_mixture_of_other_formulas": [{"formula": "InAsO4", "space_group": "Pbcn", "share_of_atoms": 0.4, "formation_energy_eV_per_atom": -1.599, "structure_is_from": "our own calculations"}, {"formula": "In2O3", "space_group": "Ia-3", "share_of_atoms": 0.333, "formation_energy_eV_per_atom": -1.851, "structure_is_from": "the Materials Project"}, {"formula": "Li3AsO4", "space_group": "Pmn2_1", "share_of_atoms": 0.267, "formation_energy_eV_per_atom": -2.087, "structure_is_from": "the Materials Project"}], "energy_above_that_mixture_meV_per_atom": 58}, "notes_on_the_results": {"notes": ["Through its 6 O, Li shares a face with 1 In, edges with 3 In, and corners with 3 In and 6 As. Through its 6 O, In1 shares a face with 1 Li, edges with 3 As, and corners with 3 Li and 6 In (In–O–In 118 to 127°). Through its 6 O, In2 shares a face with 1 As, edges with 3 Li, and corners with 6 In (In–O–In 118 to 127°) and 3 As. Through its 6 O, As shares a face with 1 In, edges with 3 In, and corners with 6 Li and 3 In.", "No moments survive from a start with parallel spins.", "The band gap is indirect, from a point near k = (0.22, −0.07, 0.27) to Γ. At their nearest, the two edges' k-points lie 0.30 Å⁻¹ apart. The least direct gap lies at Γ. Here k is in the reciprocal axes of the conventional cell."]}, "run_times": {"relaxation_and_ground_state": ["The learned potential PET-MAD, first guess at the structure, which DFT may not use (10 atoms): 11 s on 4 vCPUs (Intel Xeon).", "r²SCAN single point, 2 runs (10 atoms): 12 s (98 k-points, spin-polarised) and 14 s (7×7×7 k-mesh) on 4 vCPUs (Intel Xeon).", "r²SCAN relaxation (10 atoms, 98 k-points, 6 steps): 8 s on 4 vCPUs (Intel Xeon).", "r²SCAN single point with band energies, 3 runs (10 atoms, 98 k-points): from 6 s (bands at 18 k-points) to 13 s (bands at 91 k-points) on 4 vCPUs, summing to 27 s.", "Together these used 4.8 vCPU-minutes."]}}